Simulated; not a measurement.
{"formula": "LaSc2Cu9", "space_group": "P6_3/mmc", "property": "electric field gradients and quadrupole couplings", "method": {"name": "r²SCAN", "program": "dft", "known_error": "In our tests on 74 crystals, 83 quadrupole couplings of various elements lay typically 10% from the measured ones, and within 25% four times in five, though small ones can be far off."}, "notes": ["The gradients are for atoms at rest. Vzz is the tensor's principal value of largest size. A coupling is the size of eQVzz/h, for the isotope's tabulated quadrupole moment Q (Stone, IAEA, INDC(NDS)-0833, 2021). A site's number counts its element's sites in the structure's order."], "caution": "Some of these results are doubtful; see the notes after them.", "values": {"sites": {"La": {"Vzz_1e21_V_per_m2": 8.03, "asymmetry": 0.0, "isotope": "139La", "quadrupole_coupling_size_MHz": 40.0, "highest_NQR_line_MHz": 8.58}, "Sc": {"Vzz_1e21_V_per_m2": null}, "Cu1": {"Vzz_1e21_V_per_m2": -2.85, "asymmetry": 0.0, "Vzz_axis": "along c", "isotope": "63Cu", "quadrupole_coupling_size_MHz": 15.1, "highest_NQR_line_MHz": 7.57}, "Cu2": {"Vzz_1e21_V_per_m2": -4.32, "asymmetry": 0.0, "Vzz_axis": "along c", "isotope": "63Cu", "quadrupole_coupling_size_MHz": 23.0, "highest_NQR_line_MHz": 11.5}, "Cu3": {"Vzz_1e21_V_per_m2": -4.24, "asymmetry": 0.0, "Vzz_axis": "along c", "isotope": "63Cu", "quadrupole_coupling_size_MHz": 22.6, "highest_NQR_line_MHz": 11.3}, "Cu4": {"Vzz_1e21_V_per_m2": -3.22, "asymmetry": 0.82, "Vzz_axis": "at 36° to its shortest bond (to Cu)", "isotope": "63Cu", "quadrupole_coupling_size_MHz": 17.1, "highest_NQR_line_MHz": 9.47}}}, "structure": {"cell": {"a": 5.083, "c": 16.222}, "sites": [["La", "2c", "1/3", "2/3", 0.25], ["Sc", "4f", "1/3", "2/3", 0.0307], ["Cu", "2a", 0, 0, 0], ["Cu", "2b", 0, 0, 0.25], ["Cu", "2d", "1/3", "2/3", 0.75], ["Cu", "12k", 0.1681, 0.3362, 0.6218]], "relaxed_in": "r²SCAN", "starting_structure": "a calculated one from the Alexandria database"}, "ground_state": {"method": "r²SCAN", "program": "dft", "energy_above_hull_meV_per_atom": 33, "magnetic_order": "none"}, "notes_on_the_results": {"notes": ["In 10²¹ V/m², Vzz comes out as −0.08 (asymmetry 0.00) at Sc. That isn't given as a value, since it changes much with the k-points.", "By Löwdin's projections, Cu2's d orbitals hold 9.74 electrons, and dxy + dx²−y² − (dxz + dyz)/2 − dz² is −0.01, with z along the axis of Vzz; Cu3's d orbitals hold 9.74 electrons, and dxy + dx²−y² − (dxz + dyz)/2 − dz² is 0.00, with z along the axis of Vzz; Cu4's d orbitals hold 9.74 electrons, and dxy + dx²−y² − (dxz + dyz)/2 − dz² is −0.02, with z along the axis of Vzz. These counts move charge from anions to cations, so they compare only between sites with like neighbours, and to about 0.03 electron. A positive imbalance makes Vzz more positive, but uneven p orbitals, which aren't counted, often outweigh it.", "At La, a coarser mesh of k-points may change the gradient by up to a quarter, or by 0.04 × 10²¹ V/m² where it is small.", "Where the asymmetry is near 1, Vzz's sign and axis say little."]}, "run_times": {"this_property": ["r²SCAN single point with electric field gradients, 2 runs (24 atoms): 47 s (676 k-points) and 53 s (300 k-points) on 16 vCPUs (Intel Xeon).", "r²SCAN single point (24 atoms, 300 k-points): 44 s on 16 vCPUs (Intel Xeon).", "Together these used 38 vCPU-minutes."]}}